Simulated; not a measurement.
{"formula": "RaV2(P2O7)2", "space_group": "P-1", "property": "magnetic ground state among collinear orders", "method": {"name": "r²SCAN+U (U = 1 eV on V)", "program": "dft", "known_error": "On oxides and halides with a U in our tests, it told rightly whether a magnet has a net moment or is an antiferromagnet in 158 of 184, missed measured ordered moments by 0.3 μB on average, and gave an order to 10 of 11 that really have none."}, "notes": ["The moments are spins alone, and a site's is that within a sphere whose radius is about 0.4 of its atom's shortest bond.", "The values with spin–orbit coupling rest on a further run, with no atom moved and the spins started along c. All the others leave it out.", "Nearly all the compounds of Ra from which the hull is built are copies of like elements' compounds, so a missing competing phase is likelier than usual.", "In our tests on oxides, the gap in r²SCAN with a U missed measured ones by 0.5 eV on average, and was about as often too wide as too narrow."], "caution": "Some of these results are doubtful; see the notes after them.", "structure": {"cell": {"a": 6.192, "b": 6.347, "c": 7.982, "alpha": 96.72, "beta": 100.91, "gamma": 105.45}, "sites": [["Ra", "1a", 0, 0, 0], ["V", "2i", 0.3793, 0.6919, 0.2319], ["P", "2i", 0.1863, 0.4719, 0.8102], ["P", "2i", 0.4844, 0.2456, 0.3346], ["O", "2i", 0.0612, 0.6694, 0.2584], ["O", "2i", 0.2233, 0.6429, 0.9709], ["O", "2i", 0.2579, 0.6065, 0.6622], ["O", "2i", 0.3188, 0.3609, 0.2454], ["O", "2i", 0.334, 0.3144, 0.8397], ["O", "2i", 0.4365, 0.021, 0.2215], ["O", "2i", 0.4796, 0.2344, 0.5208]], "relaxed_in": "r²SCAN+U (U = 1 eV on V)", "starting_structure": "a guess, made by putting other elements into another crystal's structure, with its cell estimated from like compounds, by learned potentials and a fit to DFT's volumes"}, "values": {"magnetic_order": "ferromagnetic", "kind_of_order_is_decided_in_this_method": false, "net_moment_μB_per_formula_unit": 4.0, "magnetisation_T": 0.16, "site_moments_μB": {"V": 1.54}, "with_spin_orbit": {"sizes_of_spin_moments_μB": {"V": 1.53}, "net_spin_moment_μB_per_formula_unit": 4.0}, "without_it_on_the_same_k_points": {"sizes_of_spin_moments_μB": {"V": 1.54}, "net_spin_moment_μB_per_formula_unit": 4.0}, "list_of_orders": [{"order": "spins opposed in none of the V–V pairs at 4.88 Å, none at 5.14 Å, none at 5.19 Å and all at 5.33 Å", "energy_meV_per_magnetic_atom": -0.5}, {"order": "spins opposed in none of the V–V pairs at 4.88 Å, all at 5.14 Å, none at 5.19 Å and all at 5.33 Å", "energy_meV_per_magnetic_atom": -0.3}, {"order": "spins opposed in all of the V–V pairs at 4.88 Å, none at 5.14 Å, all at 5.19 Å and all at 5.33 Å", "energy_meV_per_magnetic_atom": -0.3}, {"order": "spins opposed in all of the V–V pairs at 4.88 Å, none at 5.14 Å, none at 5.19 Å and all at 5.33 Å", "energy_meV_per_magnetic_atom": -0.1}, {"order": "parallel spins", "energy_meV_per_magnetic_atom": 0}]}, "ground_state": {"method": "r²SCAN+U", "program": "dft", "energy_above_hull_meV_per_atom": 0}, "notes_on_the_results": {"notes": ["By their coarse meshes of k-points, the list's energies can be several meV off.", "The lowest orders that were compared lie within 1 meV per magnetic atom of each other, so in this method the crystal would order only below about 10 K, if at all, unless other pairs of spins couple more strongly.", "The magnetic order is undecided, since the lowest states are too close to rank with confidence. One of them has opposed spins and no net moment, and the values are for another.", "No state is clearly lower than this one, of those found from 18 collinear starts. The list's distances and energies, per V, are from rougher runs with fewer k-points, on the structure relaxed from parallel spins. With the full k-points, and relaxed only where that promised a gain, the best other state lies 0.6 meV per V lower. That is so slight that parallel spins are shown by convention. The gap depends on the order: in r²SCAN+U and on the same k-points, another state, with opposed spins and no net moment, has a gap that is 0.18 eV wider. In the rougher runs, an opposed order at +0.6 meV per V has a gap in r²SCAN+U that is 0.24 eV wider than parallel spins'. The list leaves out further states, from +0.1 up.", "The electrons with a U may settle in several states, and this is the lowest that a search found in this cell."]}}